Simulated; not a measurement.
{"film": "amorphous Ga–Zn oxide (Ga:Zn = 1:1)", "defect": "an oxygen vacancy", "method": "Plane-wave PAW DFT in VASP 6.6.1, with the potentials In_d, Ga_d_GW, Zn, O and H, at 450 eV, in a periodic amorphous cell of about 72 metal atoms, made self-consistent at the one k-point (¼, ¼, ¼). Each run begins with a rough one in PBEsol, which in a charged cell gives a BRMIX warning, as it starts from neutral atoms. Every run is a single point at a structure that r²SCAN relaxed in our DFT code, in a cell that a learned potential had quenched. A defect's structure is a minimum from a search about one site. It needn't be the lowest there, nor its charge the stable one. The cell has one defect for about 100 O, and a uniform background cancels any charge. Its O are matched to the perfect film's by the least movement, which also names any vacant site, and a distance from the defect is from the nearest of that site and its H. r²SCAN and LAK are meta-GGAs, and HSE06 is a screened hybrid. A quadrupole coupling, as NMR sees it, is C_Q = eQV_zz/h, where V_zz is the largest principal value in size of the electric field gradient at the nucleus, with the atoms at rest and no spin. η is that tensor's asymmetry, from 0 to 1, and near 1 the sign of C_Q means little. Q is 2.85783 for ²H, −25.58 for ¹⁷O, 772 for ¹¹⁵In, 107 for ⁷¹Ga and 122 for ⁶⁷Zn, in mb (Pyykkö, Mol. Phys. 116, 1328, 2018), the last good to 8%. The cores are frozen, so their polarisation is left out. The atoms described are any H, any hydroxyl's O, the nearest metal to any H on metal and, where electrons are trapped, the nearby metal or pair of metals whose spheres gain most s electrons in r²SCAN. Beside an H, those must also match the metals that hold the electrons in our DFT code. If that leaves no O or no metal, the most changed one is added, which is that within 4 Å whose 1s level the defect moves most, up or down. In, Ga and Zn count as bonded to O within 2.65, 2.35 and 2.5 Å, and to H within 2.45, 2.2 and 2.25, and H to O within 1.3.", "film's_making": "The film is modelled by 8 cubic, periodic and stoichiometric cells of 162 atoms, with no surface and no hydrogen of their own. A learned potential cooled each from a melt, at 10 K/ps from 1,900 to 700 K, at no pressure. r²SCAN relaxed the cells to zero pressure, though a cube keeps a shear stress of about 1 GPa, and aged them: it put a vacancy (neutral, and +2) or a proton at each O, or a hydride beside each metal atom, relaxed, undid that and relaxed again, and kept any form that was over 0.04 eV lower with no O–O or metal–metal bond. A wider search can still find lower ones. A sputtered or ALD film isn't made so, and its structure may differ.", "known_errors": "Against PySCF's r²SCAN with all electrons in 11 small molecules, the gradients at In, Ga and Zn were on average 10 to 12% too small with the usual potentials, and 2 to 4% with semicore ones, which free the next s and p shells. With either they were about 4% too small at O, and 3% too large at H. In four cells of amorphous InGaZnO₄, semicore potentials raised In's by 10%, Ga's by 9% and Zn's by 4%. No value here is corrected for that. In five defects' cells with the usual potentials, a cutoff of 600 eV or four k-points moved an element's in r²SCAN by under 1% on average. No larger cell was tried, and no second code has repeated a film.", "lab_check": "Against seven measured couplings of Zn, Ga and O in crystalline oxides and hydroxides, r²SCAN's median miss was 20%, which misses our bar of 15%, LAK's 20% and HSE06's 18%. r²SCAN's were 20 to 26% too small at three Ga, 43% at the one Zn, and up to 17% too large at three O. With semicore potentials, which we tried afterwards, its median miss was 18%. We found none at In or H, or in a film.", "series": "Quadrupole couplings: oxygen vacancies in amorphous Ga–Zn oxide (Ga:Zn = 1:1)", "cell": {"name": "cell 4, site 148", "atoms_with_no_defect": "Ga36 Zn36 O90", "side_Å": 12.64, "film's_density_g/cm³": 5.17}, "charge": "+2", "metals_about_the_vacant_site_in_the_perfect_film": "Ga2Zn2", "atoms_within_4_Å_of_the_defect_or_described_below,_by_their_numbers_in_this_cell,_xyz_in_Å": "the vacant site: 0.00 0.00 0.00; Ga 10: -1.72 0.31 0.78; O 154: -0.30 1.28 1.57; Zn 71: 0.54 -1.83 1.16; Zn 51: 1.64 1.00 1.23; O 115: -1.66 -1.58 0.72; O 108: 1.23 -2.44 -0.56; O 145: 2.26 -0.81 1.50; O 88: -2.72 0.68 -0.69; O 138: 2.27 2.15 -0.23; O 114: -0.14 -1.28 -2.97; O 98: 2.03 0.00 -2.58; Ga 21: 1.60 -1.78 -2.28; Zn 45: 1.37 2.75 -1.80; O 91: -2.50 0.47 2.52; O 150: -0.03 -2.04 2.95; Zn 57: -1.89 -1.61 2.83; Zn 60: 3.26 -2.02 0.31; O 81: -0.39 3.00 -2.48; Ga 4: -1.20 2.11 3.08; Zn 56: -2.60 -2.97 -0.35", "about_this_form": ["The film doesn't go back once this defect is undone, so its changes include a lasting rearrangement."], "nuclei": [{"nucleus": "¹⁷O of atom 88", "is": "the most changed O within 4 Å", "neighbours_(and_how_many_O_each_metal_has)": "Ga at 1.82 Å (4 O), Zn at 1.89 Å (3 O), Ga at 1.89 Å (4 O)", "from_the_defect_Å": 2.89, "in_the_perfect_film": "Ga at 1.83 Å (4 O), Zn at 1.89 Å (4 O), Ga at 1.90 Å (5 O)", "moved_from_there_Å": 0.22, "in_the_perfect_film_in_r²SCAN": {"C_Q_MHz": 5.05, "η": 0.32}, "C_Q_MHz": {"r²SCAN": 6.01, "LAK": 5.59, "HSE06": 6.2}, "η": {"r²SCAN": 0.75, "LAK": 0.77, "HSE06": 0.75}}, {"nucleus": "⁶⁷Zn of atom 56", "is": "the most changed metal within 4 Å", "neighbours": "O at 1.95, 1.99, 2.00 and 2.24 Å; nearest metal Zn at 2.76 Å", "from_the_defect_Å": 3.96, "in_the_perfect_film": "O at 1.87, 1.91, 2.00 and 2.28 Å; nearest metal Zn at 2.60 Å", "moved_from_there_Å": 0.63, "in_the_perfect_film_in_r²SCAN": {"C_Q_MHz": 37.2, "η": 0.71}, "C_Q_MHz": {"r²SCAN": 24.0, "LAK": 24.4, "HSE06": 24.7}, "η": {"r²SCAN": 0.87, "LAK": 0.85, "HSE06": 0.93}}], "other_atoms_within_4_Å": {"columns": "the atom (and its neighbours), its distance from the defect in Å, C_Q in MHz in the perfect film in r²SCAN, the same here in r²SCAN, LAK and HSE06, and η here in r²SCAN", "rows": ["Ga 10 (4 O, was 5 O) 1.92 -20.2 -19.7 -19.7 -20.6 0.79", "O 154 (Ga2Zn) 2.04 5.18 6.12 5.75 6.34 0.51", "Zn 71 (4 O) 2.23 -27.6 41.3 42.0 41.6 0.67", "Zn 51 (4 O, was 5 O) 2.28 13.7 18.3 18.7 18.4 0.70", "O 115 (GaZn3, was Zn4) 2.40 -3.21 -4.64 -4.50 -4.74 0.30", "O 108 (GaZn3) 2.78 -3.26 -4.58 -4.43 -4.72 0.85", "O 145 (Zn4) 2.83 2.69 3.76 3.61 3.82 0.73", "O 138 (Zn4) 3.13 -1.34 -1.42 -1.27 -1.51 0.63", "O 114 (Ga2Zn) 3.24 5.74 5.42 5.05 5.57 0.59", "O 98 (GaZn2, was GaZn3) 3.28 -2.78 3.88 -3.71 4.00 0.98", "Ga 21 (5 O, was 4 O) 3.31 16.4 -14.1 -14.4 -14.9 0.58", "Zn 45 (4 O) 3.57 23.3 34.8 35.2 35.3 0.56", "O 91 (Ga3Zn, was Ga2Zn) 3.58 3.30 -0.96 -0.86 -1.06 0.80", "O 150 (GaZn2) 3.58 4.80 4.61 4.29 4.76 0.63", "Zn 57 (4 O) 3.77 16.4 -29.3 -29.5 -30.6 0.86", "Zn 60 (6 O) 3.85 15.8 12.8 13.0 13.0 0.16", "O 81 (Ga2Zn) 3.91 5.46 5.44 5.06 5.61 0.47", "Ga 4 (5 O, was 4 O) 3.92 29.3 18.4 18.6 19.2 0.63"]}, "run_times": ["r²SCAN ground state, with core levels and field gradients, in VASP, 2 runs (161 to 162 atoms): 352 to 543 s each on 16 vCPUs (AMD EPYC).", "LAK ground state, with core levels and field gradients, in VASP (161 atoms): 683 s on 16 vCPUs (AMD EPYC).", "HSE06 ground state, with core levels and field gradients, in VASP (161 atoms): 3,550 s on 16 vCPUs (AMD EPYC)."]}